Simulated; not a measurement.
{"formula": "Pb3SnTe4", "space_group": "P4/mmm", "property": "vacancy", "of": {"defect": "Sn vacancy", "charge": 0}, "method": {"name": "r²SCAN+rVV10 supercell, relaxed in a fixed cell", "program": "dft", "known_error": "In 25 pure metals the vacancy's energy was 0.3 eV from the measured one on average and up to 1.1 eV off, and five vacancies other than O's in compounds with a gap were 0.2 to 1.1 eV too low; no alloy or metallic compound was checked, and of magnetic compounds only two oxides, whose O vacancies were 0.3 and 0.9 eV too high."}, "notes": ["It is in a supercell of 64 atoms that repeats every 12.9 Å.", "In the compound the chemical potential of Sn is at most its element's, and wherever it is lower, the vacancy costs less by as much.", "This functional tends to spread holes that may really be localised, with a distortion and a deep level, and no starting structure was made to localise a single one.", "Only the neutral defect was calculated, though in a crystal with a gap a charged one may cost less.", "The values leave out spin–orbit coupling.", "The remaining notes are on the crystal's structure and ground state.", "Without spin–orbit coupling, the gap in r²SCAN+rVV10 of a compound of Pb, Bi or Po can be far wider than the real one, as it is in PbTe and Bi₂Te₃.", "With spin–orbit coupling a gap in r²SCAN+rVV10 is usually too narrow, so it needn't be nearer the real one than the gap without."], "caution": "Some of these results are doubtful; see the notes after them.", "values": {"formation_energy_with_its_atom_put_in_its_element_eV": 0.62, "the_same_with_no_atom_moved_eV": 0.8, "element_as": "grey Sn (space group Fd-3m)", "change_of_net_moment_muB": 0.0}, "structure": {"cell": {"a": 4.563, "c": 12.904}, "sites": [["Pb", "1a", 0, 0, 0], ["Pb", "2h", 0.5, 0.5, 0.2508], ["Sn", "1b", 0, 0, 0.5], ["Te", "1c", 0.5, 0.5, 0], ["Te", "1d", 0.5, 0.5, 0.5], ["Te", "2g", 0, 0, 0.2534]], "relaxed_in": "r²SCAN+rVV10", "starting_structure": "a calculated one from the Materials Project"}, "ground_state": {"method": "r²SCAN+rVV10", "program": "dft", "energy_above_hull_meV_per_atom": 5, "magnetic_order": "none"}, "notes_on_the_results": {"notes": ["Relaxing moves the nearest atoms: 6 Te by 0.06 Å outwards on average.", "The crystal's gap in r²SCAN+rVV10 is 0.51 eV, and the vacancy leaves 2.0 holes in the valence band or near it. Electrons or holes crowd the band of so small a cell, and an estimate of that, 0.59 eV, has been taken off the energy. Even so, the vacancy's energy can lie 0.5 eV from a lone one's.", "One Te lies 9.7 Å away, about as far as the supercell reaches, yet its bond to one Pb, which is 6.5 Å from the defect, goes from 3.27 to 3.43 Å. So the distortion may be that of the defect and its copies together, and a lone one's may differ. A learned potential (PET-OMat) gave DFT its first guess, and found no other low minimum by pushing the atoms around this vacancy. Two further starting structures for DFT had a new bond between two of the vacancy's anions. Those gave no clearly lower form."]}, "run_times": {"this_property": ["The learned potential PET-OMat, relaxations of a supercell with a vacancy (63 atoms, 1 defect position): 27 s on 16 vCPUs (Intel Xeon).", "r²SCAN+rVV10 relaxation in a fixed cell, 4 runs (9 k-points): from 37 s (64 atoms, 4 steps) to 5.3 min (63 atoms, 10 steps) on 16 vCPUs, summing to 8.8 min.", "r²SCAN+rVV10 single point, 8 runs (63 atoms): from 29 s (9 k-points) to 3.6 min (9 k-points, spin-polarised) on 16 vCPUs, summing to 14 min.", "r²SCAN+rVV10 single point (8 atoms, 72 k-points): 5 s on 4 vCPUs (Intel Xeon 6975P-C).", "Together these used 6.2 vCPU-hours.", "Its runs, timed or not, include those on the perfect crystal, but not any shared ones behind its element's energy."]}}